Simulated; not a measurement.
{"formula": "Cs2RbCrO4", "space_group": "C2", "property": "effective masses", "method": {"name": "r²SCAN+U without spin–orbit coupling or phonons, as the bare bands' conductivity masses, averaged over each edge's carriers at 300 K", "program": "The DFT code and BoltzTraP2 26.3.1"}, "notes": ["A carrier's mass is the harmonic mean over directions.", "The distance to the next band is the least at one k-point, among the states within 0.1 eV of the edge.", "A density-of-states mass is that of one band with both spins which would hold as many carriers.", "The moments are held in their order, which a real crystal may have lost at 300 K. Another order, even of nearly the same energy, can halve or double a heavy mass.", "These masses can depend strongly on the U, and with the same U two codes differed by a quarter in one of our tests. Real carriers in such a crystal may hop as small polarons, which are left out.", "Coordinates of k are in the reciprocal axes of the conventional cell.", "The remaining notes are on the crystal's structure and ground state.", "r²SCAN+U can choose the wrong magnetic order, or give one to a crystal that really has none.", "With a U, an order of the d orbitals can distort a crystal far more than it really does."], "caution": "Some of these results are doubtful; see the notes after them.", "structure": {"cell": {"a": 10.681, "b": 6.707, "c": 6.357, "beta": 126.27}, "sites": [["Cs", "4c", 0.2413, 0, 0.2448], ["Rb", "2a", 0, 0.4898, 0], ["Cr", "2b", 0, 0.0533, 0.5], ["O", "4c", 0.0022, 0.2002, 0.7213], ["O", "4c", 0.167, 0.9178, 0.6564]], "relaxed_in": "r²SCAN+U (U = 1 eV on Cr)", "starting_structure": "a calculated one from the Open Quantum Materials Database"}, "values": {"electron_mass_mₑ": 9.6, "electron_masses_by_direction_mₑ": {"at 5° from c": 5.0, "along b": 12, "at 5° from the normal to the bc plane": 38}, "electron_density_of_states_mass_mₑ": 8.4, "effective_density_of_conduction_states_at_300_K_per_cm3": 6.1e+20, "conduction_bottom_at": "near k = (0.96, 0.39, −0.5)", "distance_to_the_next_conduction_band_of_its_spin_eV": 0.85, "distance_to_the_conduction_bottom_of_the_other_spin_eV": 0.83, "hole_mass_mₑ": 8.1, "hole_masses_by_direction_mₑ": {"at 11° from the normal to the ab plane": 5.2, "along b": 10, "at 11° from a": 12}, "hole_density_of_states_mass_mₑ": 4.1, "effective_density_of_valence_states_at_300_K_per_cm3": 2.1e+20, "valence_top_at": "zone-boundary point k = (1, 0, −0.5)", "distance_to_the_next_valence_band_of_its_spin_eV": 2.4, "distance_to_the_valence_top_of_the_other_spin_eV": 2.47}, "ground_state": {"method": "r²SCAN+U", "program": "dft", "energy_above_hull_meV_per_atom": 38, "magnetic_order": "ferromagnetic", "kind_of_order_is_decided_in_this_method": false}, "notes_on_the_results": {"notes": ["The gap of these bands, 0.63 eV, is well under HSE06's, 2.39, but HSE06 can overstate the gaps of such compounds, so either may be the nearer.", "The remaining notes are on the crystal's structure and ground state.", "The crystal's relaxation began in space group Imm2 with 8 atoms in the primitive cell, and didn't keep that symmetry.", "The magnetic order is undecided, since the lowest states are too close to rank with confidence.", "The gap depends on the order: in r²SCAN+U and on the same k-points, another state, with opposed spins and no net moment, has a gap that is 0.13 eV wider.", "In our tests on oxides of tetravalent or pentavalent Cr, so narrow a gap in r²SCAN with a U was typically a quarter of HSE06's. So it may be several times too narrow, though the only one that we could set against measurement was too wide."], "on_the_method": {"known_error": "We have no test on magnets or on bands as narrow as its electrons' and holes', whose masses depend strongly on the functional and the U, and whose real carriers often hop as small polarons."}}, "run_times": {"this_property": ["r²SCAN+U single point with band energies, 5 runs (8 atoms, 6×6×6 k-mesh, spin-polarised): from 11 s (bands at 1 k-point) to 43 s (bands at 320 k-points) on 16 vCPUs, summing to 2.2 min.", "BoltzTraP2, band interpolation and Boltzmann transport (8 atoms, 2 bands, 348 irreducible k-points): 4 s on 4 vCPUs (AMD EPYC).", "Together these used 36 vCPU-minutes."]}}